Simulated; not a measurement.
{"formula": "HgC12N6H8Br2", "space_group": "P-1", "property": "effective masses", "method": {"name": "r²SCAN+rVV10 without spin–orbit coupling or phonons, as the bare bands' conductivity masses, averaged over each edge's carriers at 300 K", "program": "The DFT code and BoltzTraP2 26.3.1"}, "notes": ["A carrier's mass is the harmonic mean over directions.", "The distance to the next band is the least at one k-point, among the states within 0.1 eV of the edge.", "Spin–orbit coupling on its heavy atoms can change the masses markedly.", "Values are capped at 50 mₑ. A heavier mass is only rough, and the interpolation's noise can make it far too light.", "Coordinates of k are in the reciprocal axes of the conventional cell.", "The remaining notes are on the crystal's structure and ground state.", "The gap in r²SCAN+rVV10 is typically 20 to 30% too narrow, by our tests."], "caution": "Some of these results are doubtful; see the notes after them.", "structure": {"cell": {"a": 7.424, "b": 7.664, "c": 7.414, "alpha": 114.87, "beta": 92.88, "gamma": 109.2}, "sites": [["Hg", "1a", 0, 0, 0], ["C", "2i", 0.1505, 0.5072, 0.4194], ["C", "2i", 0.3263, 0.5156, 0.3344], ["C", "2i", 0.3436, 0.486, 0.8101], ["C", "2i", 0.3441, 0.2986, 0.6652], ["C", "2i", 0.4886, 0.703, 0.4099], ["C", "2i", 0.4871, 0.3349, 0.1221], ["N", "2i", 0.0037, 0.3211, 0.3566], ["N", "2i", 0.1489, 0.6869, 0.5625], ["N", "2i", 0.3252, 0.3353, 0.1908], ["H", "2i", 0.216, 0.4944, 0.8724], ["H", "2i", 0.2153, 0.1555, 0.6087], ["H", "2i", 0.4844, 0.8446, 0.5277], ["H", "2i", 0.482, 0.1858, 0.0073], ["Br", "2i", 0.1383, 0.8291, 0.1652]], "relaxed_in": "r²SCAN+rVV10", "starting_structure": "a measured one from the Crystallography Open Database"}, "values": {"electron_mass_mₑ": 3.1, "electron_masses_by_direction_mₑ": {"at 15° from a": 1.7, "at 12° from c": 3.2, "at 2° from the normal to the ac plane": 23}, "electron_density_of_states_mass_mₑ": 5.0, "effective_density_of_conduction_states_at_300_K_per_cm3": 2.8e+20, "conduction_bottom_at": "near k = (0.49, −0.24, 0.09)", "distance_to_the_next_conduction_band_eV": 0.37, "hole_mass_mₑ": 2.1, "hole_masses_by_direction_mₑ": {"at 6° from [011]": 0.88, "at 5° from [01−1]": 4.0, "at 3° from the normal to the bc plane": "over 50"}, "hole_density_of_states_mass_mₑ": 3.6, "effective_density_of_valence_states_at_300_K_per_cm3": 1.7e+20, "valence_top_at": "zone-boundary point k = (0.5, 0, 0)", "distance_to_the_next_valence_band_eV": 0.33}, "ground_state": {"method": "r²SCAN+rVV10", "program": "dft", "energy_above_hull_meV_per_atom": 337, "magnetic_order": "none"}, "notes_on_the_results": {"notes": ["The conduction band comes within 0.02 eV of its bottom at the zone-boundary point k = (0.5, 0, 0) too.", "Holes, whose edge lies at the zone-boundary point k = (0.5, 0, 0): 0.88 mₑ at 6° from [011], 4.01 at 5° from [01−1] and 68 at 3° from the normal to the bc plane, with a harmonic mean of 2.13. Their density-of-states mass, with all bands and valleys, is 3.55 mₑ. At the edge's own wavevector, the next band lies 0.55 eV lower. Among the states within 0.1 eV of the edge, that vertical distance falls to about 0.33 eV.", "The gap of these bands, 1.36 eV, is well under HSE06's with spin–orbit coupling, 2.51, so their edges may be other states than the real ones, or have other shapes.", "The remaining notes are on the crystal's structure and ground state.", "Its volume ends 6% smaller and its cell's c ends 6% shorter than in the measured structure from which it began. The calculation leaves out thermal and zero-point expansion."], "on_the_method": {"known_error": "We have no test on bands as narrow as its electrons', whose masses depend strongly on the functional, and whose real carriers often hop as small polarons."}}, "run_times": {"this_property": ["r²SCAN+rVV10 single point with band energies, 6 runs (29 atoms, 3×3×3 k-mesh): from 6 s (bands at 1 k-point) to 21 s (bands at 320 k-points) on 16 vCPUs (AMD EPYC), summing to 88 s.", "BoltzTraP2, band interpolation and Boltzmann transport (29 atoms, 4 bands, 611 irreducible k-points): 8 s on 4 vCPUs (Intel Xeon).", "Together these used 24 vCPU-minutes."]}}